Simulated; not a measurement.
{"formula": "Tl5NbS4Cl2", "space_group": "Amm2", "property": "band gap", "method": {"name": "HSE06, without phonons or spin–orbit coupling, but for the values that name the coupling", "program": "dft", "known_error": "We have no test on such crystals, and in our tests on other compounds of early transition metals HSE06 was usually wider than the measured gap, mostly an edge of absorption, by 0.4 to 1.0 eV."}, "notes": ["The change that spin–orbit coupling makes to the gap is from HSE06 made self-consistent with it.", "In our tests on five halides of Tl or Pb, HSE06's gap with the coupling was 0.4 to 1.0 eV narrower than the measured one.", "Coordinates of k are in the reciprocal axes of the conventional cell."], "structure": {"cell": {"a": 9.764, "b": 9.772, "c": 7.682}, "sites": [["Tl", "2a", 0, 0, 0], ["Tl", "8f", 0.2571, 0.1926, 0.4383], ["Nb", "2b", 0.5, 0, 0.8949], ["S", "4c", 0.3064, 0, 0.0615], ["S", "4e", 0.5, 0.1919, 0.7274], ["Cl", "4d", 0, 0.2121, 0.7103]], "relaxed_in": "r²SCAN+rVV10", "starting_structure": "a calculated one from the Alexandria database"}, "values": {"band_gap_eV": 2.42, "gap_type": "indirect", "valence_top_at": "zone-boundary point k = (0.5, 1, 0)", "conduction_bottom_at": "zone-boundary point k = (0.5, 0.5, 0.5)", "least_direct_gap_eV": 2.58, "least_direct_gap_at": "zone-boundary point k = (0.5, 1, 0)", "band_gap_with_spin_orbit_eV": 2.18, "least_direct_gap_with_spin_orbit_eV": 2.5}, "ground_state": {"method": "r²SCAN+rVV10", "program": "dft", "energy_above_hull_meV_per_atom": 50, "band_gap_eV": 1.96, "band_gap_with_spin_orbit_eV": 1.77, "magnetic_order": "none"}, "run_times": {"this_property": ["HSE06 single point with band energies, 2 runs (12 atoms): 23 s (32 k-points, bands at 1 k-point) and 31 s (16 k-points, bands at 3 k-points) on 16 vCPUs (Intel Xeon).", "HSE06+SOC single point with band energies (12 atoms, 16 k-points, bands at 3 k-points): 3.3 min on 16 vCPUs (Intel Xeon).", "Together these used 67 vCPU-minutes."]}}